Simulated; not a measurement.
{"step": "SiHF* → SiF* + H*", "face": "IrSi(011)", "about": "Part of a network of reactions for the thermal atomic layer deposition of IrSi on itself. The slab was cut from the crystal at rev-vdW-DF2's lattice (a = 5.556, b = 3.295, c = 6.265 Å), and is 7.4 Å thick, with its lowest 50% of atoms held and Si outermost. In rev-vdW-DF2 it had the lowest surface energy, by only 1 to 3%, of 38 endings of 9 low-index faces that aren't polar, each in its smallest cell, at chemical potentials midway between those of the film's equilibria with its two neighbouring solids. In rev-vdW-DF2's tests of this slab with Cl, CO and an adatom, a finer k-mesh than the energies' moved an energy of adsorption by up to 0.03 eV (1.6%), and more held layers by 0.07 eV (4.1%), where the percentages are of those energies' mean size.", "method": "Plane-wave PAW DFT in our DFT code. rev-vdW-DF2 made the structures and vibrations, from starts that learned potentials proposed, and r²SCAN+rVV10, optB88-vdW and RPBE are single points on those structures. optB88-vdW is close kin to rev-vdW-DF2, so their agreement shows little, and RPBE has no dispersion, so it binds large fragments too weakly. A star marks what is adsorbed. Each fragment is alone in its cell on a clean face, where a film that grows is crowded and rough. Energies are electronic, with no zero-point energy unless they say so. The slab is Ir48Si48, with its lowest 48 atoms held, in a cell of 1.57 nm² by 22.5 Å, with a dipole correction. Its k-mesh is 2×2 shifted for structures and 2×2 shifted for energies, which are extrapolated from a Gaussian smearing of 0.2 eV. Each energy had a search for lower electronic states. rev-vdW-DF2's also tested for a magnet, and the other methods have spin only where it found one. Wavenumbers are with the slab held still, so by the reduced mass the stretch of a bond to one of its atoms is too low, by up to about half where that atom is much the lighter. Reactants and products are each at their lowest found, and apart, from runs that aren't among those timed here. Atoms count as bonded within 1.22 times the sum of their covalent radii plus 0.1 Å, and hollows of different stacking aren't told apart.", "search": "The learned potential PET-MAD began 18 scans and 40 guesses with the bonds half made, and refined the lowest, which it also tried at 24 other places. Another learned potential climbed from 32 copies of the lowest tops. DFT tried 3 of the lowest paths, and a lower one may exist. Moves between sites and conformers are taken to be faster than the step. One calculator jumped between all these structures, which is the likely cause of any warning on its trajectory's energy.", "known_errors": ["Against 15 barriers of small molecules on Ru, Rh, Ir and NiAl, derived from measurements (three are those of functionals that match molecular beams, one of them RPBE), the mean absolute error was 0.41 eV (46% of the mean size) in rev-vdW-DF2, 0.50 (55%) in r²SCAN+rVV10, 0.35 (39%) in optB88-vdW and 0.16 (18%) in RPBE. On average rev-vdW-DF2 put the 7 from the gas 0.56 eV (77%) too low, the 5 splittings on the surface 0.29 eV (31%) too low and the 3 recombinations 0.28 eV (22%) too high. In rev-vdW-DF2, 29 differences between them of over 0.2 eV (0.87 on average) were 58% off, and 86% had the right sign. So rev-vdW-DF2 missed our pass mark (0.2 eV and 25%, with differences under 50% off and 85% right in sign). RPBE met it. Trends between faces are barely tested. No measured case had a halogen, a precursor or a large ligand, or was on Mo or a silicide.", "A random 162 steps were searched again on PET-MAD alone, about three times as hard and from another seed. In rev-vdW-DF2 its top was over 0.1 eV lower (about 14% of a typical barrier) in 24, and that much higher in 11. Only 10 of the lower ones were converged saddles that lead to the products, and those were at most 0.5 eV lower.", "As a test of the program alone, VASP made r²SCAN+rVV10 single points on the same structures for 1099 steps of smaller fragments without spin. Its barriers differed from our DFT code's by a mean 0.004 eV (0.6% of their mean size), and by at most 0.03."], "outcome": "The top is a saddle that was converged on DFT's forces, with a negative curvature along its mode. DFT relaxations from its two sides gave the structures before and after it. Those could stop at 0.05 eV/Å, so either may be a shelf and no true minimum.", "top_above_the_reactants_eV": {"rev-vdW-DF2": 0.52, "r²SCAN+rVV10": 0.62, "optB88-vdW": 0.59, "RPBE": 0.47, "range": "0.15 eV, 27% of their mean size (0.10 eV without RPBE)"}, "reaction_energy_eV": {"rev-vdW-DF2": 0.08, "r²SCAN+rVV10": 0.07, "optB88-vdW": 0.17, "RPBE": -0.01, "range": "0.18 eV, of values near zero (0.10 eV without RPBE)", "signs": "too near zero to tell"}, "rates": {"about": "By transition-state theory, at kT/h over the highest in free energy of the top and the two sides, with no tunnelling, diffusion or count of equivalent paths. Where two fragments meet, a constant is per site, and is to be multiplied by both coverages. The adsorbate's atoms vibrate harmonically on a rigid slab, with imaginary modes and those under 50 cm⁻¹ raised to that, which understates the entropy of what is loosely bound.", "°C": [200, 300, 400], "forward": {"rev-vdW-DF2_zero_point_change_to_the_top_eV": -0.05, "rev-vdW-DF2_prefactor_over_the_top_at_300_°C_per_s": "2.5e+12", "log10_rate_constant_per_s": {"rev-vdW-DF2": [7.4, 8.3, 8.9], "r²SCAN+rVV10": [6.3, 7.4, 8.2], "optB88-vdW": [6.7, 7.7, 8.4], "RPBE": [7.9, 8.7, 9.3], "range": [1.6, 1.3, 1.1], "range_without_RPBE": [1.1, 0.9, 0.7]}}, "backward": {"rev-vdW-DF2_zero_point_change_to_the_top_eV": -0.02, "rev-vdW-DF2_prefactor_over_the_top_at_300_°C_per_s": "2.5e+12", "log10_rate_constant_per_s": {"rev-vdW-DF2": [7.9, 8.7, 9.2], "r²SCAN+rVV10": [6.8, 7.8, 8.4], "optB88-vdW": [8.1, 8.9, 9.4], "RPBE": [7.4, 8.3, 8.9], "range": [1.3, 1.1, 1.0], "range_without_RPBE": [1.3, 1.1, 1.0]}}}, "in_rev-vdW-DF2": {"apart": {"SiHF*": "Si to 2 Ir", "SiF*": "Si to 3 Ir and 2 Si", "H*": "H to 1 Ir"}, "along_the_path": {"before": {"eV_against_the_top_on_the_structures_mesh": -0.5, "parting_Si2–H3_Å": 1.49, "bonded": "Si to 2 Ir"}, "top": {"eV_against_the_top_on_the_structures_mesh": 0.0, "parting_Si2–H3_Å": 1.76, "bonded": "Si to 3 Ir and 1 Si; H to 1 Ir"}, "after": {"eV_against_the_top_on_the_structures_mesh": -0.19, "parting_Si2–H3_Å": 2.65, "bonded": "Si to 3 Ir and 2 Si; H to 1 Ir"}}, "at_the_top": {"bonds_to_the_slab_Å": {"Si2–Ir(s)": [2.31, 2.43, 2.62], "Si2–Si(s)": [2.78], "H3–Ir(s)": [1.74]}, "own_bonds_Å": {"F1–Si2": 1.61, "Si2–H3": 1.76}, "bader_charge_e": 0.66, "bader_charges_e": {"F1": -0.85, "Si2": 1.88, "H3": -0.37}, "work_function_eV": {"clean": 4.95, "with_it": 5.0}, "d_band_centre_of_the_bonded_atoms_when_clean_eV": -2.12, "largest_move_of_a_slab_atom_Å": 0.34, "wavenumbers_cm-1": "19i 107 178 256 306 394 763 847 1551", "structure_Å": "F1 0.00 0.00 2.53; Si2 -0.02 0.36 0.96; H3 0.99 1.80 1.14; Si(s) -0.17 1.30 -1.65; Ir(s) 0.44 -1.02 -0.83; Ir(s) 1.94 1.55 -0.29; Ir(s) -2.04 0.16 -0.37"}}, "run_times": ["a search for a fragment's poses with the learned potential PET-MAD (99 atoms): 216 s on 16 vCPUs (Intel Xeon).", "a search for a step's saddles with the learned potential PET-MAD (99 atoms): 456 s on 16 vCPUs (AMD EPYC).", "rev-vdW-DF2 search for a saddle and its ends in our DFT code, with the learned potential PET-MAD choosing the steps (99 atoms): 2,428 s on 16 vCPUs (Intel Xeon).", "rev-vdW-DF2 relaxation of a slab in our DFT code (96 atoms): 55 s on 16 vCPUs (AMD EPYC).", "rev-vdW-DF2 single point on a slab in our DFT code, with a search for lower electronic states, 3 runs (96 to 99 atoms): 24 to 241 s each on 16 vCPUs (AMD EPYC).", "r²SCAN+rVV10 single point on a slab in our DFT code, with a search for lower electronic states, 2 runs (96 to 99 atoms): 126 to 426 s each on 16 vCPUs (AMD EPYC, Intel Xeon).", "optB88-vdW single point on a slab in our DFT code, with a search for lower electronic states, 2 runs (96 to 99 atoms): 24 to 34 s each on 16 vCPUs (AMD EPYC).", "RPBE single point on a slab in our DFT code, with a search for lower electronic states, 2 runs (96 to 99 atoms): 22 to 23 s each on 16 vCPUs (AMD EPYC).", "searches for saddles and their ends with a learned potential, and not DFT (99 atoms): 27 s on one shared H100.", "rev-vdW-DF2 force constants of an adsorbate by finite differences in our DFT code (99 atoms): 703 s on 16 vCPUs (Intel Xeon)."]}